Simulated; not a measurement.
{"formula": "C24H14", "space_group": "P2_1/c", "property": "electric field gradients and quadrupole couplings", "method": {"name": "r²SCAN+rVV10", "program": "dft", "known_error": "In our tests on 74 crystals, 83 quadrupole couplings of various elements lay typically 10% from the measured ones, and within 25% four times in five, though small ones can be far off."}, "notes": ["The gradients are for atoms at rest. Vzz is the tensor's principal value of largest size. A coupling is the size of eQVzz/h, for the isotope's tabulated quadrupole moment Q (Stone, IAEA, INDC(NDS)-0833, 2021). A site's number counts its element's sites in the structure's order.", "Our tests had no ²H. Where water or a CH₃, NH₃ or NH₄ group turns, a measured coupling is an average, and can be far smaller."], "caution": "The crystal's structure or ground state is in some doubt; see the notes after the results.", "structure": {"cell": {"a": 11.504, "b": 5.394, "c": 11.157, "beta": 90.95}, "sites": [["C", "4e", 0.0238, 0.2536, 0.3931], ["C", "4e", 0.0318, 0.6026, 0.0275], ["C", "4e", 0.142, 0.2197, 0.3609], ["C", "4e", 0.1546, 0.6381, 0.9983], ["C", "4e", 0.1948, 0.1244, 0.7785], ["C", "4e", 0.2075, 0.0246, 0.4153], ["C", "4e", 0.2232, 0.6766, 0.5505], ["C", "4e", 0.3115, 0.1553, 0.7488], ["C", "4e", 0.3272, 0.5023, 0.8864], ["C", "4e", 0.3406, 0.6521, 0.5234], ["C", "4e", 0.3772, 0.3387, 0.8023], ["C", "4e", 0.3925, 0.6907, 0.943], ["H", "4e", 0.0216, 0.592, 0.6489], ["H", "4e", 0.1442, -0.0245, 0.7386], ["H", "4e", 0.187, 0.5474, 0.6142], ["H", "4e", 0.3493, 0.0308, 0.6837], ["H", "4e", 0.3908, 0.507, 0.5668], ["H", "4e", 0.4684, 0.1389, 0.2812], ["H", "4e", 0.484, 0.7085, 0.923]], "relaxed_in": "r²SCAN+rVV10", "starting_structure": "a measured one from the Crystallography Open Database"}, "values": {"sites": {"C1": {"Vzz_1e21_V_per_m2": 2.56, "asymmetry": 0.29}, "C2": {"Vzz_1e21_V_per_m2": 2.49, "asymmetry": 0.48}, "C3": {"Vzz_1e21_V_per_m2": 2.93, "asymmetry": 0.18}, "C4": {"Vzz_1e21_V_per_m2": 2.52, "asymmetry": 0.36}, "C5": {"Vzz_1e21_V_per_m2": 2.83, "asymmetry": 0.1}, "C6": {"Vzz_1e21_V_per_m2": 2.61, "asymmetry": 0.04}, "C7": {"Vzz_1e21_V_per_m2": 2.76, "asymmetry": 0.07}, "C8": {"Vzz_1e21_V_per_m2": 3.05, "asymmetry": 0.14}, "C9": {"Vzz_1e21_V_per_m2": 2.92, "asymmetry": 0.12}, "C10": {"Vzz_1e21_V_per_m2": 3.02, "asymmetry": 0.14}, "C11": {"Vzz_1e21_V_per_m2": 2.55, "asymmetry": 0.36}, "C12": {"Vzz_1e21_V_per_m2": 2.74, "asymmetry": 0.31}, "H1": {"Vzz_1e21_V_per_m2": 2.85, "asymmetry": 0.08, "Vzz_axis": "towards a neighbouring C", "isotope": "2H", "quadrupole_coupling_size_MHz": 0.197, "highest_NQR_line_MHz": 0.152}, "H2": {"Vzz_1e21_V_per_m2": 2.89, "asymmetry": 0.07, "Vzz_axis": "towards a neighbouring C", "isotope": "2H", "quadrupole_coupling_size_MHz": 0.199, "highest_NQR_line_MHz": 0.153}, "H3": {"Vzz_1e21_V_per_m2": 2.87, "asymmetry": 0.07, "Vzz_axis": "towards a neighbouring C", "isotope": "2H", "quadrupole_coupling_size_MHz": 0.198, "highest_NQR_line_MHz": 0.153}, "H4": {"Vzz_1e21_V_per_m2": 2.85, "asymmetry": 0.06, "Vzz_axis": "towards a neighbouring C", "isotope": "2H", "quadrupole_coupling_size_MHz": 0.197, "highest_NQR_line_MHz": 0.151}, "H5": {"Vzz_1e21_V_per_m2": 2.93, "asymmetry": 0.06, "Vzz_axis": "towards a neighbouring C", "isotope": "2H", "quadrupole_coupling_size_MHz": 0.203, "highest_NQR_line_MHz": 0.155}, "H6": {"Vzz_1e21_V_per_m2": 2.87, "asymmetry": 0.08, "Vzz_axis": "towards a neighbouring C", "isotope": "2H", "quadrupole_coupling_size_MHz": 0.198, "highest_NQR_line_MHz": 0.153}, "H7": {"Vzz_1e21_V_per_m2": 2.91, "asymmetry": 0.07, "Vzz_axis": "towards a neighbouring C", "isotope": "2H", "quadrupole_coupling_size_MHz": 0.201, "highest_NQR_line_MHz": 0.154}}}, "ground_state": {"method": "r²SCAN+rVV10", "program": "dft", "energy_above_hull_meV_per_atom": 149, "magnetic_order": "none"}, "notes_on_the_results": {"notes": ["The remaining notes are on the crystal's structure and ground state.", "Its volume ends 5% smaller than in the measured structure from which it began. The calculation leaves out thermal and zero-point expansion.", "In our tests on crystals of molecules, so narrow a gap in r²SCAN+rVV10 was typically 25 to 40% narrower than HSE06's, which may itself be too narrow."]}, "run_times": {"this_property": ["r²SCAN+rVV10 single point with electric field gradients (76 atoms, 72 k-points): 16 s on 16 vCPUs (AMD EPYC)."]}}